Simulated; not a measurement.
{"material": "NbAu₂ on β-Ga₂O₃(-201)", "family": "contacts to zinc oxide and gallium oxide", "design": {"semiconductor": "beta-Ga2O3", "face": "(-201)", "contact": "NbAu2"}, "name": "NbAu₂ on β-Ga₂O₃(-201)", "semiconductor": "beta-Ga2O3", "semiconductor_face": "(-201)", "contact": "NbAu2", "contact_structure": "relaxed from COD 1510446", "contact_space_group": "P6/mmm", "spin": "none, so any magnetic order is left out", "terminating_element": null, "segregated_element": null, "method": "Periodic cells of alternating semiconductor and contact, each with two interfaces and its own orientation of the contact, which takes the strain. The learned potential PET-MAD chose each cell's endings and arrangement. The DFT code then relaxed all but the semiconductor's middle in r²SCAN (with that build's own PAW datasets, at 540 eV). That build's own runs of the bulk crystals set its energies and levels against tables of the crystals' lattices, energies of formation and HSE06 band edges. Those tables and the comparison with measurements were made beforehand, with older builds of the DFT code. The potential searched the cell twice, on slabs with 6 and with 12 Å of the contact, and the first structure was kept unless the second was over 0.02 J/m² lower by that potential. A barrier joins r²SCAN's Fermi level to the bulk's HSE06 band edges through the electrostatic potential in that middle. It and the interface energy are means of the cell's two interfaces. The interface energy is against the bulk semiconductor and the strained contact, whose strain energy is the learned potential's, at the chemical potentials given, which are in the middle of any range that is left free, and against the pure element for any added atoms. That with no reservoir has each cell at the potentials that favour it least, of those that the two crystals allow. A relaxation has settled once its forces are under 0.12 eV/Å and the next step promises under 0.03 eV, or once they are under 0.35 eV/Å and two steps have gained under 0.03 eV.", "check_against_measurements": {"summary": "This method failed its comparison with measurements on such contacts. Against published electron barriers of 28 contacts on ZnO and β-Ga₂O₃, it was 0.57 eV off (root mean square), and 0.28 eV too low on average. The difference between two contacts was 0.75 eV off, which is worse than the 0.25 eV of predicting none, as it makes barriers vary with the metal far more than measured ones do. Compounds and interface energies are unchecked. That comparison came before the search was made to favour stoichiometric faces, and a rerun of most of its cases was still worse than predicting none. The calculated gaps of ZnO and β-Ga₂O₃ are only 2.50 and 4.19 eV, against a measured 3.35 (as quoted in Allen's thesis, University of Canterbury, 2008) and 4.88 (as quoted by Mock et al., Physical Review B 96, 245205, 2017), so hole barriers are probably too low. So these values are this method's, and aren't known to be a real contact's.", "properties": {}}, "notes": ["with one cell, the barrier is that of the arrangement found, and another search could give a different one", "every interface is clean and at 0 K; the search lets the outer 3 to 4 Å of each crystal mix, which for a reactive metal can take up most or all of the contact, as that may be only 11 Å thick", "the search is short and can miss the lowest arrangement, and the barriers have no image lowering or band bending", "the k-mesh is shifted to leave out the zone's centre, so states at a band's very edge aren't sampled; a negative barrier means that the Fermi level lies in the band, and its size is rough", "in choosing the cells, any more or less O than a stoichiometric face has was priced at whichever end of the semiconductor's range of chemical potentials favours it least"], "caution": "Some of these results are doubtful; see the notes after them.", "electron_barrier_eV": 0.49, "hole_barrier_eV": 3.7, "hse06_band_gap_eV": 4.19, "interface_energy_J_per_m2": null, "interface_energy_with_no_reservoir_J_per_m2": null, "values_are": "means over the cells", "cells_without_a_result": 0, "barrier_standard_error_eV": null, "barrier_standard_error_is": null, "chemical_potentials_against_the_elements_eV": {"Ga": -2.61, "O": -1.74, "Nb": -0.25, "Au": -0.13}, "cells": [{"contact_face": "(10-11)", "contact_strains_percent": [5.4, -6.6], "area_angstrom2": 67.2, "formula": "Au36Ga60Nb20O92", "electron_barrier_eV": 0.49, "hole_barrier_eV": 3.7, "interface_energy_J_per_m2": null, "rough_electron_barriers_at_the_semiconductors_upper_and_lower_faces_from_the_field_in_its_middle_eV": null, "k_mesh": [4, 4, 1], "largest_force_eV_per_angstrom": 0.121, "relaxation_settled": true, "thickest_mixed_layer_angstrom": 0.9, "contact_atoms": 56, "contact_atoms_over_3.6_angstrom_from_the_semiconductors": 36, "structure_from_the_learned_potential": {"lattice_angstrom": [[4.557, 7.369, 0.0], [-4.557, 7.369, 0.0], [-1.931, -3.379, 39.679]], "species": ["Nb", "Au", "Au", "Au", "Nb", "Nb", "Au", "Au", "Au", "Nb", "Au", "Au", "Nb", "Au", "Au", "Au", "Au", "Nb", "O", "Nb", "Ga", "Ga", "O", "Ga", "O", "O", "O", "O", "O", "O", "O", "O", "Ga", "Ga", "Ga", "Ga", "Ga", "Ga", "O", "O", "O", "O", "O", "O", "O", "O", "O", "Ga", "Ga", "Ga", "Ga", "Ga", "Ga", "O", "O", "O", "O", "O", "O", "O", "O", "O", "Ga", "Ga", "Ga", "Ga", "Ga", "Ga", "O", "O", "O", "O", "O", "O", "O", "O", "O", "Ga", "Ga", "Ga", "Ga", "Ga", "Ga", "O", "O", "O", "O", "O", "O", "O", "O", "O", "Ga", "Ga", "Ga", "Ga", "Ga", "Ga", "O", "O", "O", "O", "O", "O", "O", "O", "O", "Ga", "Ga", "Ga", "Ga", "Ga", "Ga", "O", "O", "O", "O", "O", "O", "O", "O", "O", "Ga", "Ga", "Ga", "Ga", "Ga", "Ga", "O", "O", "O", "O", "O", "O", "O", "O", "O", "Ga", "Ga", "Ga", "Ga", "Ga", "Ga", "O", "O", "O", "O", "O", "O", "O", "O", "O", "Ga", "Ga", "Ga", "Ga", "Ga", "Ga", "O", "O", "O", "O", "O", "O", "O", "O", "O", "Ga", "Ga", "Nb", "Ga", "O", "Au", "Au", "Au", "Au", "Au", "Au", "Nb", "Nb", "Nb", "Au", "Au", "Au", "Nb", "Nb", "Au", "Nb", "Au", "Au", "Au", "Au", "Au", "Nb", "Nb", "Nb", "Au", "Au", "Au", "Au", "Au", "Au", "Nb", "Nb", "Nb", "Au", "Au", "Au"], "cartesian_positions_angstrom": [[1.757, 3.041, -17.259], [-1.18, 2.982, -17.16], [-1.307, 12.794, -17.133], [-1.34, 7.845, -17.142], [1.794, 7.869, -17.115], [-2.808, 5.348, -17.104], [0.194, 5.471, -17.063], [0.169, 10.256, -17.012], [0.208, 0.513, -17.013], [0.166, 12.034, -14.901], [2.046, 9.482, -14.888], [-1.787, 9.47, -14.826], [0.132, 7.308, -14.753], [1.664, 4.66, -14.663], [-2.921, 6.965, -14.625], [-1.203, 4.65, -14.625], [3.279, 7.044, -14.554], [0.177, 2.255, -14.002], [0.669, 11.026, -13.353], [0.01, 9.349, -12.804], [1.67, 6.095, -12.503], [-1.551, 6.104, -12.499], [0.073, 7.204, -12.396], [-0.002, 13.749, -12.254], [0.186, 2.184, -12.224], [-2.928, 7.109, -11.645], [2.964, 7.152, -11.588], [-1.486, 4.66, -11.32], [1.492, 4.688, -11.295], [-1.356, 9.51, -11.296], [-0.028, 12.159, -11.209], [1.367, 9.498, -11.202], [1.516, 11.402, -10.363], [-2.911, 8.541, -10.399], [-1.535, 11.417, -10.315], [0.002, 4.064, -10.294], [2.899, 8.518, -10.295], [0.004, 8.792, -9.881], [0.019, 0.595, -9.512], [1.48, 2.946, -9.424], [-1.449, 2.942, -9.407], [-1.506, 7.922, -9.253], [-0.03, 10.503, -9.15], [1.492, 7.937, -9.162], [-0.003, 5.494, -9.064], [-3.022, 5.472, -9.071], [3.018, 5.496, -9.042], [0.009, 13.724, -8.529], [-1.529, 6.28, -8.421], [1.514, 6.272, -8.394], [1.507, 2.845, -7.476], [-1.501, 2.855, -7.466], [-0.004, 10.35, -7.258], [0.007, 3.76, -6.928], [1.585, 11.153, -6.876], [-1.591, 11.154, -6.866], [0.005, 13.577, -6.67], [-3.035, 8.561, -6.703], [3.038, 8.566, -6.696], [-0.003, 8.622, -6.654], [-1.498, 6.199, -6.596], [1.495, 6.195, -6.573], [-1.516, 7.948, -5.594], [0.0, 0.57, -5.62], [1.514, 7.951, -5.593], [3.018, 5.244, -5.566], [-0.001, 5.211, -5.554], [-3.022, 5.248, -5.578], [3.048, 6.982, -4.594], [-0.003, 6.99, -4.583], [-3.045, 6.982, -4.595], [-1.517, 4.576, -4.569], [0.001, 11.914, -4.645], [1.513, 4.58, -4.556], [-1.521, 9.449, -4.398], [0.0, 2.08, -4.415], [1.52, 9.448, -4.398], [-1.519, 2.919, -3.778], [0.0, 10.288, -3.778], [1.519, 2.919, -3.778], [3.038, 6.838, -2.711], [-0.0, 6.838, -2.711], [-3.038, 6.838, -2.711], [-1.519, 7.698, -2.136], [0.0, 0.329, -2.136], [1.519, 7.698, -2.136], [3.038, 5.181, -1.928], [-0.0, 5.181, -1.928], [-3.038, 5.181, -1.928], [-1.519, 2.778, -1.917], [0.0, 10.147, -1.917], [1.519, 2.778, -1.917], [-1.519, 4.521, -0.912], [-0.0, 11.89, -0.912], [1.519, 4.521, -0.912], [-1.519, 9.18, -0.887], [0.0, 1.811, -0.887], [1.519, 9.18, -0.887], [-1.519, 10.923, 0.118], [-0.0, 3.554, 0.118], [1.519, 10.923, 0.118], [3.038, 8.52, 0.129], [-0.0, 8.52, 0.129], [-3.038, 8.52, 0.129], [-1.519, 6.003, 0.337], [0.0, 13.372, 0.337], [1.519, 6.003, 0.337], [3.038, 6.863, 0.912], [-0.0, 6.863, 0.912], [-3.038, 6.863, 0.912], [-1.519, 10.782, 1.979], [-0.0, 3.413, 1.979], [1.519, 10.782, 1.979], [-1.519, 4.273, 2.554], [-0.0, 11.642, 2.554], [1.519, 4.273, 2.554], [-1.519, 9.124, 2.762], [-0.0, 1.755, 2.762], [1.519, 9.124, 2.762], [3.038, 6.722, 2.774], [0.0, 6.722, 2.774], [-3.038, 6.722, 2.774], [3.038, 8.465, 3.778], [-0.0, 8.465, 3.778], [-3.038, 8.465, 3.778], [-1.519, 5.754, 3.804], [-0.0, 13.123, 3.804], [1.519, 5.754, 3.804], [-1.52, 7.501, 4.804], [-0.008, 0.126, 4.833], [1.525, 7.5, 4.816], [3.043, 5.1, 4.848], [-0.001, 5.114, 4.843], [-3.041, 5.114, 4.859], [-1.526, 2.568, 5.066], [0.026, 9.925, 5.054], [1.512, 2.558, 5.066], [-1.505, 10.791, 5.58], [-0.008, 3.449, 5.594], [1.525, 10.822, 5.631], [-1.524, 7.332, 6.64], [1.527, 7.399, 6.663], [4.534, 7.387, 6.683], [-3.026, 8.169, 7.278], [-0.024, 8.169, 7.275], [3.029, 8.239, 7.308], [1.506, 5.732, 7.435], [-1.538, 5.698, 7.44], [-1.465, 10.608, 7.439], [-0.007, 3.323, 7.471], [1.478, 10.696, 7.527], [0.016, 13.124, 7.571], [-3.1, 9.717, 8.337], [0.04, 9.67, 8.408], [-0.008, 5.054, 8.439], [3.006, 5.185, 8.452], [-3.003, 5.062, 8.498], [3.008, 9.663, 8.699], [1.694, 4.036, 9.377], [0.057, 1.599, 9.484], [-1.536, 4.132, 9.528], [1.436, 8.947, 9.53], [-0.207, 11.382, 9.654], [-1.577, 9.098, 9.674], [3.0, 6.5, 9.912], [-0.03, 6.274, 9.906], [-3.077, 6.215, 10.082], [-4.517, 7.376, 10.46], [1.379, 7.339, 10.608], [-1.582, 10.625, 10.712], [-1.465, 5.521, 10.903], [1.378, 3.833, 11.754], [-1.672, 8.332, 12.826], [-0.218, 0.809, 12.874], [-1.715, 3.277, 12.954], [2.868, 5.856, 13.018], [-0.169, 10.758, 13.069], [-0.425, 5.867, 13.21], [1.228, 8.304, 13.237], [-3.351, 5.784, 13.248], [1.194, 3.079, 13.427], [-3.256, 7.902, 15.333], [1.31, 5.33, 15.348], [1.278, 10.284, 15.464], [-0.254, 7.862, 15.439], [-0.258, 12.791, 15.476], [2.778, 7.819, 15.528], [-0.392, 3.004, 15.634], [-1.882, 5.406, 15.61], [-1.749, 10.287, 15.659], [-0.137, 10.913, 17.885], [-0.13, 5.967, 17.785], [-0.152, 1.056, 17.802], [-1.71, 8.357, 17.845], [-1.743, 3.478, 17.9], [2.817, 5.9, 17.845], [1.275, 8.424, 17.895], [1.289, 3.502, 17.964], [-3.27, 6.0, 17.949], [-1.664, 10.105, 20.207], [-1.658, 5.217, 20.202], [2.87, 7.679, 20.124], [-3.233, 7.68, 20.252], [1.306, 10.107, 20.266], [1.344, 5.215, 20.256], [-0.233, 7.649, 20.256], [-0.239, 2.768, 20.256], [-0.238, 12.587, 20.25]]}, "structure_relaxed_in_r2scan": {"lattice_angstrom": [[4.557, 7.369, 0.0], [-4.557, 7.369, 0.0], [-1.823, -3.075, 39.634]], "species": ["Nb", "Au", "Au", "Au", "Nb", "Nb", "Au", "Au", "Au", "Nb", "Au", "Au", "Nb", "Au", "Au", "Au", "Au", "Nb", "O", "Nb", "Ga", "Ga", "O", "Ga", "O", "O", "O", "O", "O", "O", "O", "O", "Ga", "Ga", "Ga", "Ga", "Ga", "Ga", "O", "O", "O", "O", "O", "O", "O", "O", "O", "Ga", "Ga", "Ga", "Ga", "Ga", "Ga", "O", "O", "O", "O", "O", "O", "O", "O", "O", "Ga", "Ga", "Ga", "Ga", "Ga", "Ga", "O", "O", "O", "O", "O", "O", "O", "O", "O", "Ga", "Ga", "Ga", "Ga", "Ga", "Ga", "O", "O", "O", "O", "O", "O", "O", "O", "O", "Ga", "Ga", "Ga", "Ga", "Ga", "Ga", "O", "O", "O", "O", "O", "O", "O", "O", "O", "Ga", "Ga", "Ga", "Ga", "Ga", "Ga", "O", "O", "O", "O", "O", "O", "O", "O", "O", "Ga", "Ga", "Ga", "Ga", "Ga", "Ga", "O", "O", "O", "O", "O", "O", "O", "O", "O", "Ga", "Ga", "Ga", "Ga", "Ga", "Ga", "O", "O", "O", "O", "O", "O", "O", "O", "O", "Ga", "Ga", "Ga", "Ga", "Ga", "Ga", "O", "O", "O", "O", "O", "O", "O", "O", "O", "Ga", "Ga", "Nb", "Ga", "O", "Au", "Au", "Au", "Au", "Au", "Au", "Nb", "Nb", "Nb", "Au", "Au", "Au", "Nb", "Nb", "Au", "Nb", "Au", "Au", "Au", "Au", "Au", "Nb", "Nb", "Nb", "Au", "Au", "Au", "Au", "Au", "Au", "Nb", "Nb", "Nb", "Au", "Au", "Au"], "cartesian_positions_angstrom": [[1.688, 2.896, -17.246], [-1.231, 2.798, -17.164], [-1.38, 12.624, -17.086], [-1.437, 7.675, -17.085], [1.733, 7.692, -17.036], [-2.89, 5.16, -17.019], [0.095, 5.305, -17.03], [0.081, 10.059, -16.943], [0.114, 0.336, -16.947], [0.091, 11.887, -14.875], [2.132, 9.402, -14.819], [-1.925, 9.443, -14.702], [0.109, 7.334, -14.746], [1.557, 4.62, -14.588], [-2.934, 6.895, -14.617], [-1.246, 4.577, -14.592], [3.313, 6.939, -14.489], [0.126, 2.306, -13.698], [0.622, 11.051, -13.243], [0.034, 9.34, -12.811], [1.674, 6.128, -12.483], [-1.568, 6.133, -12.51], [0.07, 7.209, -12.324], [-0.017, 13.759, -12.219], [0.178, 2.242, -11.815], [-2.945, 7.098, -11.599], [2.959, 7.165, -11.518], [-1.497, 4.694, -11.304], [1.534, 4.722, -11.262], [-1.338, 9.525, -11.283], [-0.024, 12.204, -11.136], [1.376, 9.535, -11.156], [1.528, 11.41, -10.368], [-2.96, 8.591, -10.437], [-1.524, 11.416, -10.296], [0.016, 4.017, -10.372], [2.909, 8.552, -10.269], [-0.01, 8.782, -9.904], [0.016, 0.607, -9.436], [1.501, 2.966, -9.383], [-1.453, 2.959, -9.37], [-1.528, 7.934, -9.247], [-0.044, 10.484, -9.127], [1.48, 7.948, -9.131], [-0.006, 5.454, -9.067], [-3.023, 5.432, -9.009], [3.022, 5.468, -8.976], [0.012, 13.718, -8.535], [-1.519, 6.282, -8.459], [1.497, 6.264, -8.422], [1.51, 2.86, -7.483], [-1.5, 2.876, -7.468], [-0.006, 10.347, -7.269], [0.01, 3.747, -6.879], [1.578, 11.128, -6.82], [-1.586, 11.129, -6.807], [0.007, 13.579, -6.647], [-3.035, 8.592, -6.659], [3.038, 8.598, -6.656], [-0.004, 8.635, -6.611], [-1.498, 6.203, -6.6], [1.495, 6.199, -6.573], [-1.518, 7.95, -5.604], [0.001, 0.578, -5.629], [1.517, 7.954, -5.605], [3.02, 5.249, -5.571], [0.0, 5.22, -5.565], [-3.022, 5.253, -5.585], [3.046, 6.982, -4.581], [-0.004, 6.987, -4.572], [-3.042, 6.982, -4.582], [-1.514, 4.582, -4.553], [0.002, 11.929, -4.607], [1.511, 4.587, -4.536], [-1.521, 9.433, -4.361], [0.0, 2.065, -4.378], [1.521, 9.433, -4.362], [-1.519, 2.919, -3.778], [0.0, 10.288, -3.778], [1.519, 2.919, -3.778], [3.038, 6.838, -2.711], [0.0, 6.838, -2.711], [-3.038, 6.838, -2.711], [-1.519, 7.698, -2.136], [0.0, 0.329, -2.136], [1.519, 7.698, -2.136], [3.038, 5.181, -1.928], [0.0, 5.181, -1.928], [-3.038, 5.181, -1.928], [-1.519, 2.778, -1.917], [0.0, 10.147, -1.917], [1.519, 2.778, -1.917], [-1.519, 4.521, -0.912], [0.0, 11.89, -0.912], [1.519, 4.521, -0.912], [-1.519, 9.18, -0.887], [0.0, 1.811, -0.887], [1.519, 9.18, -0.887], [-1.519, 10.923, 0.118], [0.0, 3.554, 0.118], [1.519, 10.923, 0.118], [3.038, 8.52, 0.129], [0.0, 8.52, 0.129], [-3.038, 8.52, 0.129], [-1.519, 6.003, 0.337], [0.0, 13.372, 0.337], [1.519, 6.003, 0.337], [3.038, 6.863, 0.912], [0.0, 6.863, 0.912], [-3.038, 6.863, 0.912], [-1.519, 10.782, 1.979], [0.0, 3.413, 1.979], [1.519, 10.782, 1.979], [-1.519, 4.273, 2.554], [0.0, 11.642, 2.554], [1.519, 4.273, 2.554], [-1.519, 9.124, 2.762], [0.0, 1.755, 2.762], [1.519, 9.124, 2.762], [3.038, 6.722, 2.774], [0.0, 6.722, 2.774], [-3.038, 6.722, 2.774], [3.038, 8.465, 3.778], [0.0, 8.465, 3.778], [-3.038, 8.465, 3.778], [-1.519, 5.754, 3.804], [0.0, 13.123, 3.804], [1.519, 5.754, 3.804], [-1.52, 7.499, 4.796], [-0.01, 0.127, 4.82], [1.523, 7.501, 4.803], [3.042, 5.082, 4.811], [-0.002, 5.097, 4.81], [-3.04, 5.099, 4.825], [-1.53, 2.586, 5.029], [0.03, 9.943, 5.011], [1.508, 2.575, 5.017], [-1.506, 10.779, 5.572], [-0.01, 3.442, 5.598], [1.524, 10.82, 5.642], [-1.524, 7.32, 6.654], [1.523, 7.409, 6.672], [4.532, 7.392, 6.692], [-3.026, 8.185, 7.239], [-0.03, 8.187, 7.246], [3.027, 8.262, 7.273], [1.511, 5.742, 7.414], [-1.538, 5.69, 7.446], [-1.468, 10.58, 7.403], [-0.004, 3.312, 7.451], [1.47, 10.697, 7.512], [0.019, 13.123, 7.542], [-3.098, 9.71, 8.349], [0.027, 9.678, 8.419], [0.012, 5.035, 8.454], [3.015, 5.186, 8.456], [-3.016, 5.053, 8.526], [3.005, 9.65, 8.718], [1.686, 4.05, 9.32], [0.055, 1.565, 9.458], [-1.531, 4.107, 9.511], [1.426, 8.925, 9.497], [-0.223, 11.385, 9.6], [-1.582, 9.097, 9.65], [3.005, 6.498, 9.9], [-0.031, 6.24, 9.922], [-3.075, 6.196, 10.106], [-4.52, 7.365, 10.502], [1.373, 7.321, 10.608], [-1.603, 10.615, 10.728], [-1.449, 5.48, 10.938], [1.302, 3.692, 11.632], [-1.667, 8.291, 12.783], [-0.206, 0.864, 12.921], [-1.78, 3.31, 12.895], [2.92, 5.857, 12.948], [-0.191, 10.697, 13.067], [-0.47, 5.835, 13.288], [1.314, 8.243, 13.255], [-3.367, 5.747, 13.268], [1.306, 3.163, 13.412], [-3.207, 8.031, 15.285], [1.389, 5.468, 15.284], [1.313, 10.4, 15.429], [-0.243, 7.981, 15.417], [-0.26, 12.911, 15.49], [2.767, 7.936, 15.609], [-0.379, 3.078, 15.559], [-1.94, 5.529, 15.69], [-1.754, 10.417, 15.702], [-0.126, 10.884, 17.873], [-0.114, 5.935, 17.726], [-0.086, 1.014, 17.756], [-1.721, 8.318, 17.8], [-1.732, 3.448, 17.913], [2.778, 5.867, 17.893], [1.21, 8.41, 17.934], [1.228, 3.466, 17.98], [-3.314, 5.945, 18.052], [-1.618, 10.173, 20.178], [-1.572, 5.308, 20.21], [2.924, 7.786, 20.079], [-3.183, 7.757, 20.253], [1.397, 10.237, 20.187], [1.417, 5.326, 20.164], [-0.213, 7.76, 20.285], [-0.205, 2.872, 20.302], [-0.263, 12.669, 20.314]]}}], "notes_on_the_results": {"why_null": "Values of barrier_standard_error_eV, barrier_standard_error_is, rough_electron_barriers_at_the_semiconductors_upper_and_lower_faces_from_the_field_in_its_middle_eV, interface_energy_J_per_m2 and interface_energy_with_no_reservoir_J_per_m2 that aren't known to be sound are left out.", "notes": ["in cell 1 one or more of the contact's atoms have at least four O neighbours, as in their oxide, which the mixed layer's thickness can miss; the barrier is that of this reacted interface", "at electron barriers under 0.31 eV the Fermi level is inside r²SCAN's own conduction band, whose electrons may hold the barrier up", "the search could add or remove atoms at the chemical potentials given, as if from a reservoir", "in cell 1 the thin contact has sheared, changed its structure or lost its order, as most atoms in its middle have left its crystal's sites, and the interface energy includes what that gained", "the valence edge is the highest level on the k-mesh, without spin–orbit coupling, so the gap and the hole barrier may be a little over this method's converged values"]}, "run_times": ["structure search with the learned potential PET-MAD (183 atoms): 889 s on 16 vCPUs (AMD EPYC).", "structure search with the learned potential PET-MAD (208 atoms): 900 s on 16 vCPUs (Intel Xeon).", "r²SCAN relaxation of a contact's cell (208 atoms): 563 s on 16 vCPUs (AMD EPYC).", "r²SCAN single point of a contact's cell (208 atoms): 316 s on 32 vCPUs (Intel Xeon).", "r²SCAN single point of the bulk semiconductor in the DFT code (10 atoms): 6 s on 16 vCPUs (AMD EPYC).", "r²SCAN single points of the bulk references in the DFT code, 6 runs (1 to 10 atoms): 3 to 8 s each on 8 vCPUs (AMD EPYC, Intel Xeon)."]}